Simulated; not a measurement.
{"formula": "MgFe2O4", "space_group": "Imma", "property": "relaxed structure and ground state", "method": {"name": "rev-vdW-DF2", "program": "VASP 6.6.1", "in_general": "The crystal is relaxed with density functional theory in VASP, a plane-wave PAW code, using rev-vdW-DF2, a nonlocal van der Waals functional, with spin. DFT starts from a learned potential's guess (PET-MAD or PET-OMat) where that lies near the starting structure, and from the starting structure too where the guess goes far. A few collinear magnetic orders are tried wherever a moment survives, and the relaxation keeps the starting symmetry unless such an order lowers it. All this is at 0 K, for perfectly ordered crystals, without zero-point energy, spin–orbit coupling or a Hubbard U. VASP gives the energies, forces and stresses, and our own optimiser moves the atoms and the cell, with the stress corrected for the finite cutoff.", "caveats": ["This functional's exchange is a GGA's, which makes a magnetic insulator's gap far too narrow, or closes it. In our test rev-vdW-DF2 gave NiCl₂ 1.0 eV, where HSE06 gave 4.2.", "The ground state's runs didn't search the filling of the open d or f shell, so a state of lower energy, perhaps with a gap, may have been missed.", "The real crystal is a cubic spinel that is mostly inverse, with Mg and Fe mixed on the octahedral sites. This is an ordered model of the wholly inverse one, in Imma, whose a and b axes lie at 45° to the cube's."]}, "notes": ["This functional's exchange is a GGA's, which makes a magnetic insulator's gap far too narrow, or closes it. In our test rev-vdW-DF2 gave NiCl₂ 1.0 eV, where HSE06 gave 4.2."], "values": {"volume_Å3_per_atom": 10.37, "density_g_per_cm3": 4.58, "formation_energy_eV_per_atom": -1.855, "band_gap_eV": 0.0, "magnetic_order": "ferrimagnetic", "net_spin_moment_μB_per_formula_unit": 0.12, "largest_atomic_spin_moment_μB": 3.37}, "structure": {"cell": {"a": 5.871, "b": 5.969, "c": 8.282}, "sites": [["Mg", "4a", 0, 0, 0], ["Fe", "4c", 0.25, 0.25, 0.25], ["Fe", "4e", 0, 0.25, 0.6218], ["O", "8h", 0, 0.0112, 0.2513], ["O", "8i", 0.2416, 0.25, 0.0146]], "relaxed_in": "rev-vdW-DF2", "starting_structure": "a guess, made by putting its elements into the structure of NiFe2O4 from the Materials Project", "before_relaxation": {"space_group": "Imma", "cell": {"a": 5.936, "b": 5.939, "c": 8.341}, "sites": [["Mg", "4a", 0, 0, 0], ["Fe", "4c", 0.25, 0.25, 0.25], ["Fe", "4e", 0, 0.25, 0.6225], ["O", "8h", 0, 0.0135, 0.2477], ["O", "8i", 0.2404, 0.25, 0.0084]]}}, "notes_on_the_results": {"notes": ["Relaxed MgFe₂O₄: space group Imma, 14 atoms in the primitive cell, 10.37 Å³ per atom, 4.58 g/cm³", "Neighbours: Mg has 6 O (4 at 2.06 and 2 at 2.08 Å) [MgO₆ octahedron, angles 85 to 95°]. Fe1 has 6 O (2 at 1.95 and 4 at 2.05 Å) [FeO₆ octahedron]. Fe2 has 4 O (2 at 1.88 and 2 at 1.89 Å) [FeO₄ tetrahedron]. O1 has 3 Fe (1 at 1.88 and 2 at 2.05 Å) and 1 Mg at 2.08 Å. O2 has 2 Fe at 1.89 and 1.95 Å and 2 Mg at 2.06 Å. The shortest Fe–Fe distance is 2.94 Å, Mg–Fe 2.94 Å and Mg–Mg 2.98 Å.", "Formation energy: −1.855 eV per atom, from hcp Mg (space group P6_3/mmc), ferromagnetic bcc Fe (space group Im-3m) and O₂ molecules.", "Magnetism: ferrimagnetic, with a net moment of 0.12 μB per formula unit (μ₀M = 0.019 T). Spins are parallel out to 2.94 Å, and opposed in all of the Fe1–Fe2 pairs at 3.41 Å and in all at 3.49 Å. The moments within atomic spheres, whose radii are about 0.4 of each atom's shortest bond and so grow with it, are Fe1 −3.37, Fe2 3.28, O2 0.05 μB.", "This is the lowest state found from 26 collinear starts. On one structure close to the final one, rougher runs with fewer k-points give the states these energies in meV per Fe, by the share of pairs that are opposed: this order (none of Fe1–Fe1 at 2.94 Å, all of Fe1–Fe2 at 3.41 Å, all at 3.49 Å and none of Fe2–Fe2 at 3.60 Å), −297; none of Fe1–Fe1 at 2.94 Å, none of Fe1–Fe2 at 3.41 Å, all at 3.49 Å and all of Fe2–Fe2 at 3.60 Å, −130; all of Fe1–Fe1 at 2.94 Å, half of Fe1–Fe2 at 3.41 Å, half at 3.49 Å and none of Fe2–Fe2 at 3.60 Å, −102; parallel (1.4 to 3.3 μB on Fe), 0. With each relaxed and with the full k-points, this state lies 178 meV per Fe below the state whose large Fe spins are parallel. The list leaves out further states, from −97 up.", "Band gap (rev-vdW-DF2): none, as the valence and conduction bands overlap, by at least 0.42 eV. The density of states at the Fermi level, averaged over about 0.1 eV, is 0.18 per eV per atom. Its spin polarisation is 5%, in favour of the minority spin. It isn't a half-metal: the minority spin has a gap of 0.60 eV, but the Fermi level lies 0.20 eV below it."]}, "run_times": {"this_calculation": ["The learned potential PET-OMat, first guess at the structure, which DFT may not use (14 atoms): 10 s on 4 vCPUs (AMD EPYC).", "VASP, rev-vdW-DF2 single point, 21 runs (14 atoms): from 65 s (3×3×3 k-mesh, spin-polarised, light settings) to 29 min (5×5×5 k-mesh, spin-polarised, light settings) on 16 vCPUs, summing to 2.3 h.", "VASP, rev-vdW-DF2 single point, 13 runs (28 atoms, spin-polarised, light settings): from 4.0 min (54 k-points) to 11 min (64 k-points) on 32 vCPUs, summing to 83 min.", "The learned potential PET-OMat, finite-difference Hessian to precondition DFT's relaxation, 7 runs: from 9 s to 15 s (both of those: 14 atoms) on 4 vCPUs (AMD EPYC), summing to 83 s.", "VASP, rev-vdW-DF2 relaxation, 6 runs (14 atoms, spin-polarised): from 11 min (4×4×4 k-mesh, 6 steps) to 43 min (5×5×5 k-mesh, 8 steps) on 16 vCPUs, summing to 2.3 h.", "VASP, rev-vdW-DF2 relaxation, 2 runs (28 atoms, spin-polarised, 6 steps): 79 min (36 k-points) and 80 min (72 k-points) on 32 vCPUs (Intel Xeon).", "VASP, rev-vdW-DF2 single point with band energies (14 atoms, 300 k-points, bands at 584 k-points, spin-polarised): 42 min on 16 vCPUs (AMD EPYC).", "Together these used 214 vCPU-hours."]}}